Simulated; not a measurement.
{"property": "capture of carriers at a defect's level", "host": "β-Ga₂O₃", "formula": "Ga2O3", "space_group": "C2/m", "defect": "Ti on a site of Ga next to an interstitial O", "symbol": "Ti_Ga–O_i", "level": "(+1/0)", "lies_on": "site 2 of Ga's 2 kinds (6 O at a mean 2.00 Å in the crystal)", "series": ["Capture at the levels of Ti_Ga–O_i in β-Ga₂O₃", "Capture at the (+1/0) level of Ti_Ga in β-Ga₂O₃, alone and with a neighbouring defect", "Capture at the (+1/0) level of O_i in β-Ga₂O₃, alone and with a neighbouring defect"], "method": "Every value is calculated by DFT, and not measured, in our plane-wave PAW DFT code. Each is under its method's name: the screened hybrid HSE06; DD-r²SCAN, which is r²SCAN with a share of 1/ε∞ = 0.265 of unscreened exact exchange; the middle-range hybrid HISS; or plain r²SCAN, whose gap is too narrow. The cell has 170 sites, on r²SCAN's lattice, with one mean-value k-point and smooth cutoffs centred on 510 eV (HSE06 and HISS) and 540 eV (DD-r²SCAN and r²SCAN). Each charge's start came from a search of many sites, shapes and spins in r²SCAN and HSE06, on an earlier build. HSE06 relaxed those starts. To find two states that a downhill path joins, one charge's structure is then given the other charge and relaxed. Each method relaxed both states at those spins, and followed each along the line through the minima, with closed shells kept unpolarised. Lower electronic states were searched for at both minima's structures, and not at the other points. The points take a looser SCF tolerance than the default, which moved a test's energy by under 0.2 meV. Where the carrier leaves its orbital on the defect, the difference of the two curves is extended as a straight line. Levels have Kumagai and Oba's correction (Phys. Rev. B 89, 195205), and count from that method's own band edges. The ions beyond the cell are added, as a second vibration that a point charge displaces, to the relaxation energies, Huang–Rhys factors, light, barriers and cross-sections. Cross-sections follow Alkauskas, Yan and Van de Walle (Phys. Rev. B 90, 075202), on each method's anharmonic curves. All take HSE06's electron–phonon coupling with the bands within 26 meV of the edge, uncorrected for the cell's charge, and a point charge's Sommerfeld factor at HSE06's harmonic mean mass. That analysis is by our own code. There is no spin–orbit coupling, dispersion term, vibrational entropy or narrowing of the gap by vibrations.", "lab_check": {"result": "This kind missed most of the marks that were set before it was compared with measurements. Only its levels passed. The figures are HSE06's, mostly for Si, Ge and GaN, and no gate oxide or silicon nitride was checked.", "levels": "Passed in HSE06 and DD-r²SCAN, and missed in the other two. 55 of 57 were found, and missed by 0.13 eV on average (10% of the gap), and by up to 0.67. DD-r²SCAN's missed by 0.13, HISS's by 0.18 and r²SCAN's by 0.28. Differences within a host missed by 0.14 eV, which is 90% of their mean size, though those over 0.2 eV had the right sign in 93% of pairs. The only three in oxides (Ga₂O₃ and ZnO) were all about 0.4 eV too shallow (34 to 71% of their depth). HSE06's gaps of GaN and AlN are 8% too narrow, and the other hybrids' 5 to 16% too wide. Oxides' gaps may be further off.", "relaxation_energies": "Missed. 20 were too large by 0.17 eV on average (53% of the measured mean), as an offset and not a factor, and the other hybrids' were larger still. In GaN about 0.07 eV of that comes from how the measured ones are defined. Changes within a host were good to 28%, and those over 0.1 eV had the right sign in 96% of pairs. Ten phonon energies were 37% too low, largely as they leave out the ions beyond the cell.", "light": "Missed. All 16 energies were too low, by 0.45 eV on average (17%; DD-r²SCAN's missed by 12% and HISS's by 11%) and by up to 1.3 in ZnO, though changes over 0.2 eV within a host all had the right sign. Ten widths in GaN were within 11% on average, but their order was unreliable.", "cross_sections": "Missed badly. 30 of 44 got a value. The 16 that release under three times their relaxation energy were off by a median factor of 10, and by up to 10⁵. The other 14 were off by a median factor of about 6,000, and by up to 10¹⁰ or more, nearly all too low, as were all 7 at attractive centres.", "barriers": "Missed. The cross-sections' own had a value for only 11, which missed by 0.02 eV on average, or as much as their size. Of the 16 classical barriers on the curves, 8 were under 0.1 eV, and the rest were 0.12 to 2.3 eV. So a high barrier or a small cross-section here doesn't show that the real capture is slow."}, "known_error": "A random sample, of 69 levels of 25 defects, was repeated in HSE06 in a cell about twice as large, at one k-point. In gaps over 2 eV the levels moved by 0.3% of the gap on average, the relaxation energies by 1.5% of their mean and the barriers by 5% of theirs. In narrower gaps those were 1.3%, 7% and 27%, the last mostly in a few cases. Cross-sections typically moved under twofold, but at worst by over 10⁵ (in Ge). By the later, fuller set of those repeats, about one in nine distances between the minima, and one in seven Huang–Rhys factors, moved by 10% or more. Searching 26 crossings in all coordinates changed their barriers by about 20% of their mean, and lowered 5 by over 0.1 eV. In a small cell, VASP's HSE06 repeated 172 sums of the two relaxation energies to 0.3% of their mean in the wider gaps, and to 0.5% in the narrower. In one more it ended in another electronic state, and was 55% higher. A barrier that rests on an extended curve is rough. Searching 61 defects again, with three times the random moves, found a lower state at 7 of their 183 stable charges (4%).", "definitions": "Q is the mass-weighted distance along the straight line from the higher charge's minimum (x = 0) to the lower's (x = 1). A charge's relaxation energy is its energy at the other's structure above its own minimum. Its phonon energy is from the cell's curvature along Q about that minimum, and its Huang–Rhys factor counts the phonons in its relaxation. A barrier on the curves is the least classical energy at which the two states meet, with the carrier at its band's edge. Tunnelling or a crossing off the line can make a real activation energy far lower, and a repulsive centre's field adds to it. Marcus's is (released − λ)²/4λ, for the mean relaxation energy λ, where the two are within twofold. A capture is inverted if it releases more than the final charge's relaxation energy. Light's energies are vertical ones, between the level and that band's edge. They're given where they lie in the gap and both charges keep the carrier on the defect, and don't show that it glows. A width is at half height, for a Gaussian. It takes one vibration along the line for all those in the cell, and so is narrower than they would give wherever soft and stiff ones both take part. A cross-section is for direct capture by many phonons alone, into one final structure, and is the coefficient over √(3kT/m), with the density-of-states mass. It leaves out capture through excited or hydrogen-like states, other vibrations, Auger capture and light, so a real one can be far larger. The carrier is taken to be in its band, though many oxides trap holes by themselves. A host's atom between the sites, with an empty site beside it, has sometimes just swung aside by about 1 Å, with its bonds whole. A small v is a vacancy.", "notes_with_values_in_HSE06_unless_they_name_another_method": ["In this host HSE06 traps a hole with no defect, about 0.24 eV from its band's edge. So a defect binds one only by as much as its level is deeper than that.", "Some of these results are doubtful; see the notes after them."], "band_gap_eV": {"HSE06": 4.21, "DD-r²SCAN": 5.54, "HISS": 5.39, "r²SCAN": 3.02}, "level_above_valence_band_eV": {"HSE06": 2.69, "DD-r²SCAN": 3.27, "HISS": 3.39, "r²SCAN": 1.64}, "distance_between_the_minima_u½Å": {"HSE06": 3.5, "DD-r²SCAN": 3.5, "HISS": 3.82, "r²SCAN": 3.57}, "longest_move_of_an_atom_Å": {"HSE06": 0.39, "DD-r²SCAN": 0.44, "HISS": 0.5, "r²SCAN": 0.34}, "part_of_each_relaxation_energy_from_ions_beyond_the_cell_eV": 0.3, "states": [{"charge": 1, "net_spin_μB": 0, "structure_in_HSE06": "One Ti lies on a 6-fold site of Ga, with 7 O at 1.89 to 2.15 Å. One O lies 0.92 Å from a 3-fold site of O, with 1 O at 1.44 Å, 1 Ti at 1.98 Å and 1 Ga at 2.07 Å. Those two atoms are 1.98 Å apart.", "relaxation_energy_eV": {"HSE06": 2.48, "DD-r²SCAN": 2.7, "HISS": 3.0, "r²SCAN": 1.83}, "phonon_energy_meV": {"HSE06": 56, "DD-r²SCAN": 58, "HISS": 55, "r²SCAN": 48}, "Huang_Rhys_factor": {"HSE06": 42.0, "DD-r²SCAN": 45.0, "HISS": 53.0, "r²SCAN": 36.0}}, {"charge": 0, "net_spin_μB": 1, "structure_in_HSE06": "One O lies between the sites, with 1 Ti at 1.92 Å, 4 O at 1.97 to 2.54 Å and 2 Ga at 2.01 to 2.40 Å. One Ti lies on a 6-fold site of Ga, with 7 O at 1.92 to 2.22 Å. Those two atoms are 1.92 Å apart.", "relaxation_is_a_rough_one_from_an_extended_curve_in": "r²SCAN", "relaxation_energy_eV": {"HSE06": 1.72, "DD-r²SCAN": 1.66, "HISS": 1.37, "r²SCAN": 2.83}, "phonon_energy_meV": {"HSE06": 42, "DD-r²SCAN": 44, "HISS": 43, "r²SCAN": 38}, "Huang_Rhys_factor": {"HSE06": 37.0, "DD-r²SCAN": 35.0, "HISS": 29.0, "r²SCAN": 70.0}}], "electron_capture": {"reaction": "Ti_Ga–O_i(+1) + e⁻ → Ti_Ga–O_i(0)", "centre": "attractive", "energy_released_eV": {"HSE06": 1.51, "DD-r²SCAN": 2.27, "HISS": 2.0, "r²SCAN": 1.39}, "barrier_rests_on_an_extended_curve_in": "HSE06, DD-r²SCAN, HISS and r²SCAN", "barrier_on_the_curves_eV": {"HSE06": "0.1 to 0.3, by where the extension begins", "DD-r²SCAN": "0.0 to 0.1, by where the extension begins", "r²SCAN": "0.1 to 0.2, by where the extension begins"}, "Marcus's_barrier_eV": {"HSE06": 0.04, "DD-r²SCAN": 0.0, "r²SCAN": 0.1}, "emitted_light_eV": {"DD-r²SCAN": 0.61, "HISS": 0.63}, "absorbed_light_that_frees_the_carrier_eV": {"HSE06": 3.99, "DD-r²SCAN": 4.98, "HISS": 5.0}, "doubts_on_the_cross_section": "An attractive centre often captures much faster through its hydrogen-like states.", "direct_multiphonon_cross_section_at_300_K_cm²": {"HISS": 3.1e-20}, "in_HSE06": {"coupling_eV_per_u½Å": 0.0051, "coupling_taken_at": "Ti_Ga–O_i(0)", "Sommerfeld_factor_at_300_K": 7.7}}, "hole_capture": {"reaction": "Ti_Ga–O_i(0) + h⁺ → Ti_Ga–O_i(+1)", "centre": "neutral", "energy_released_eV": {"HSE06": 2.69, "DD-r²SCAN": 3.27, "HISS": 3.39, "r²SCAN": 1.64}, "barrier_on_the_curves_eV": {"HSE06": 0.01, "DD-r²SCAN": 0.07, "HISS": 0.03, "r²SCAN": 0.01}, "Marcus's_barrier_eV": {"HSE06": 0.04, "DD-r²SCAN": 0.14, "r²SCAN": 0.05}, "emitted_light_eV": {"HSE06": 0.22, "DD-r²SCAN": 0.57, "HISS": 0.39}, "absorbed_light_that_frees_the_carrier_eV": {"DD-r²SCAN": 4.93, "HISS": 4.76}, "no_cross_section": "No usable electron–phonon coupling was obtained."}, "agreement_between_methods": {"the_level_lies": {"in the gap's upper half": "HSE06, DD-r²SCAN, HISS and r²SCAN"}, "the_electron's_capture_is": {"not inverted": "HSE06 and r²SCAN", "inverted": "DD-r²SCAN and HISS"}, "the_hole's_capture_is": {"inverted": "HSE06, DD-r²SCAN and HISS", "not inverted": "r²SCAN"}, "range_of_λ_among_the_hybrids_as_percent_of_its_mean": 4}, "atoms_in_HSE06": {"orbital_that_takes_the_carrier": "By Löwdin's projections at x = 0.5 and one k-point, which can make like atoms differ, it has 46% on O1 (mostly p), 36% on O2 (mostly p) and 6% on O8 (mostly p), and 1% on the half of the atoms that is furthest from the defect.", "bonds_and_near_distances_that_change_most_Å_from_+1_to_0": ["O2–O1 1.444 → 1.966", "Ga1–O2 2.099 → 1.939", "O6–Ti1 2.063 → 2.220", "Ga2–O2 1.962 → 1.883", "O2–Ti1 2.014 → 1.946", "O1–Ti1 1.985 → 1.921"], "columns": "atom | place at x = 0, in Å from the defect's middle | move to x = 1, in Å | moments at x = 0 and 1, in μB | Bader charges likewise", "nearest_atoms": ["O1 | -0.47 -0.48 0.73 | -0.20 0.32 0.11 | 0.00 0.58 | -0.63 -0.89", "Ti1 | 0.47 0.48 -0.73 | -0.05 -0.07 0.10 | 0.00 -0.01 | 2.42 2.41", "O2 | 0.67 -1.25 0.29 | 0.16 -0.03 -0.04 | 0.00 0.30 | -0.74 -1.11", "O3 | 0.21 2.01 0.34 | 0.03 0.05 -0.01 | 0.00 0.01 | -1.27 -1.28", "O4 | 2.40 0.48 -0.50 | 0.00 0.01 -0.02 | 0.00 0.00 | -1.30 -1.31", "O5 | -1.40 0.49 -1.48 | 0.00 0.00 -0.02 | 0.00 0.00 | -1.33 -1.33", "O6 | 0.65 1.93 -2.19 | -0.01 0.04 -0.01 | 0.00 0.00 | -1.33 -1.34", "Ga1 | 0.66 -1.05 2.38 | -0.10 0.00 -0.23 | 0.00 0.00 | 2.02 2.02", "O7 | 0.64 -1.04 -2.24 | 0.00 0.00 -0.01 | 0.00 0.00 | -1.35 -1.35", "O8 | -2.43 0.49 1.61 | -0.22 0.03 0.06 | 0.00 0.08 | -1.32 -1.29", "Ga2 | 0.55 -2.75 -0.97 | 0.04 0.02 0.04 | 0.00 0.01 | 2.05 2.05", "O9 | 2.44 -2.62 -0.56 | 0.08 -0.08 -0.10 | 0.00 0.03 | -1.33 -1.33"]}, "curves_in_HSE06": {"columns": "x | Q in u½Å | the cell's energy in eV above its own minimum, of Ti_Ga–O_i(+1) | of Ti_Ga–O_i(0). Brackets mark a point that the curve leaves out, as one charge's electrons are changing their state there or before it, and a dash one that wasn't obtained.", "points": ["-0.59 | -2.07 | 2.659 | (4.586)", "-0.46 | -1.62 | 1.447 | (3.305)", "-0.33 | -1.15 | 0.635 | (2.340)", "-0.20 | -0.71 | 0.220 | (1.806)", "0.00 | 0.00 | 0.000 | (1.418)", "0.25 | 0.87 | 0.233 | (1.484)", "0.50 | 1.75 | 0.775 | 0.801", "0.75 | 2.62 | 1.455 | 0.180", "1.00 | 3.50 | 2.180 | 0.000", "1.21 | 4.25 | 2.803 | 0.109", "1.51 | 5.29 | 3.646 | 0.550", "1.86 | 6.50 | (4.635) | 1.336", "2.28 | 7.98 | – | 2.622"]}, "host_crystal": {"primitive_cell_Å": ["0.0000 3.0398 0.0000", "-1.3888 0.0000 5.6410", "6.1283 -1.5199 0.0022"], "supercell_matrix": [[-2, -2, -1], [-4, 1, 0], [1, -1, -2]], "nearest_image_Å": 12.6, "means_over_directions_in_r²SCAN": {"optical_permittivity": 3.78, "static_permittivity": 11.0, "mean_longitudinal_optical_phonon_meV": 80}, "masses_of_one_band_and_valley_in_HSE06": {"electron": {"density_of_states": 0.27, "harmonic_mean": 0.27}, "hole": {"density_of_states": 3.7, "harmonic_mean": 3.6}}}, "notes_on_the_results": {"notes_with_values_in_HSE06_unless_they_name_another_method": ["At the other charge's structure Ti_Ga–O_i(+1) has a lower electronic state than the one whose values are given: by 0.06 eV in HSE06 (net spin 0 μB), 0.18 eV in DD-r²SCAN (net spin 0 μB) and 0.15 eV in HISS (net spin 0 μB).", "Ti_Ga–O_i(0) is never the lowest charge (a negative U), by at least 0.25 eV: +1 and -1 are equal at 2.44 eV from the valence band's edge.", "In HSE06, DD-r²SCAN and HISS the carrier changes its orbital on the defect between the minima. The curves keep to one orbital, so barriers beyond that change are less sure."]}, "run_times": ["HSE06 relaxation and search for lower electronic states in our DFT code, 3 runs (171 atoms): 27 to 30 s each on one H100.", "HSE06 in our DFT code: both charges' relaxations, the points of both curves, and the searches for lower electronic states (171 atoms): 266 s on one H100.", "HSE06 relaxation of the perfect supercell, and band edges in the primitive cell, in our DFT code (170 atoms): 19 s on one H200.", "HSE06 electron–phonon couplings with the band edges in our DFT code (171 atoms): 174 s on one H100.", "DD-r²SCAN in our DFT code: both charges' relaxations, the points of both curves, and the searches for lower electronic states (171 atoms): 360 s on one H100.", "DD-r²SCAN relaxation of the perfect supercell, and band edges in the primitive cell, in our DFT code (170 atoms): 17 s on one H200.", "HISS in our DFT code: both charges' relaxations, the points of both curves, and the searches for lower electronic states (171 atoms): 302 s on one H100.", "HISS relaxation of the perfect supercell, and band edges in the primitive cell, in our DFT code (170 atoms): 51 s on one H200.", "r²SCAN in our DFT code: both charges' relaxations, the points of both curves, and the searches for lower electronic states (171 atoms): 2,155 s on 32 vCPUs (Intel Xeon Platinum 8259CL).", "r²SCAN relaxation of the perfect supercell, and band edges in the primitive cell, in our DFT code (170 atoms): 20 s on 32 vCPUs (AMD EPYC)."]}